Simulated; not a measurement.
{"formula": "SrSi2", "space_group": "P4_332", "property": "Raman spectrum", "method": {"name": "harmonic modes at Γ, from force constants by perturbation theory in r²SCAN", "program": "The DFT code, with our own scripts for the modes and their symmetries", "known_error": "In our tests on 8 metals, half of 23 measured Raman lines were met within 2.1%, but three were 13 to 15% off."}, "notes": ["Only a few kinds of bond are examined in naming a mode's motion, so it may also stretch others.", "The lines' areas aren't calculated.", "The k-points can move a metal's low modes far: in our tests a denser mesh raised one by half in one metal, and made a large imaginary one real in another."], "caution": "Some of these results are doubtful; see the notes after them.", "values": {"lines_allowed_by_symmetry": 8, "strongest_line_cm-1": null, "strongest_line_percent_of_area": null, "strongest_line_efficiency_1e-9_per_cm_per_sr": null, "total_efficiency_1e-9_per_cm_per_sr": null, "lines": [{"frequency_cm-1": 101, "symmetry": "E", "kinetic_energy_and_motion": "Sr 91%"}, {"frequency_cm-1": 123, "symmetry": "T2", "kinetic_energy_and_motion": "Sr 96%"}, {"frequency_cm-1": 171, "symmetry": "E", "kinetic_energy_and_motion": "Si 91%"}, {"frequency_cm-1": 204, "symmetry": "A1", "kinetic_energy_and_motion": "Si 100%"}, {"frequency_cm-1": 231, "symmetry": "T2", "kinetic_energy_and_motion": "Si 96%"}, {"frequency_cm-1": 371, "symmetry": "T2", "kinetic_energy_and_motion": "Si 100%; stretches Si–Si"}, {"frequency_cm-1": 401, "symmetry": "E", "kinetic_energy_and_motion": "Si 100%; stretches Si–Si"}, {"frequency_cm-1": 408, "symmetry": "T2", "kinetic_energy_and_motion": "Si 100%; stretches Si–Si"}], "optical_modes_by_where_symmetry_allows_them": {"Raman": "A1 + 3E + 4T2", "infrared": "4T1", "neither Raman nor infrared": "2A2"}}, "structure": {"cell": {"a": 6.544}, "sites": [["Sr", "4a", 0.125, 0.125, 0.125], ["Si", "8c", 0.4218, 0.4218, 0.4218]], "relaxed_in": "r²SCAN", "starting_structure": "a measured one from the Crystallography Open Database"}, "ground_state": {"method": "r²SCAN", "program": "dft", "energy_above_hull_meV_per_atom": 0, "magnetic_order": "none"}, "notes_on_the_results": {"notes": ["In r²SCAN the crystal has no gap, so any laser would be in resonance.", "A separate calculation of its harmonic spectrum, by frozen waves, found no imaginary mode at its own wavevectors.", "The remaining notes are on the crystal's structure and ground state.", "The ground state's bands, in r²SCAN, touch or overlap only slightly, and that functional can close a real gap."]}, "run_times": {"this_property": ["r²SCAN DFPT Γ-point phonons with their ground state (12 atoms, 500 k-points): 2.8 min on 16 vCPUs (AMD EPYC)."]}}